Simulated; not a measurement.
{"formula": "Nb2S2ICl", "space_group": "Imm2", "property": "refractive index and optical absorption", "method": {"name": "r²SCAN by independent particles, moved to HSE06's gap, without excitons, local fields, phonons or spin–orbit coupling", "program": "dft", "known_error": "In our tests on 54 crystals with direct gaps over 1.2 eV, it missed the refractive index measured below the gap by 3% on average, while Abbe numbers were about a quarter too high, and absorption near the edge was often only half the measured."}, "notes": ["The onsets share the error of HSE06's gap. We have no test on such crystals, and in our tests on other compounds of early transition metals HSE06 was usually wider than the measured gap, mostly an edge of absorption, by 0.4 to 1.0 eV.", "Coordinates of k are in the reciprocal axes of the conventional cell."], "caution": "Some of these results are doubtful; see the notes after them.", "structure": {"cell": {"a": 7.486, "b": 7.422, "c": 10.136}, "sites": [["Nb", "4c", 0.2176, 0, 0], ["Nb", "4d", 0, 0.1846, 0.1939], ["S", "4c", 0.265, 0, 0.2329], ["S", "4d", 0, 0.2304, 0.9589], ["I", "4c", 0.2514, 0, 0.7054], ["Cl", "4d", 0, 0.277, 0.4611]], "relaxed_in": "r²SCAN", "starting_structure": "a calculated one, made by putting other elements into a structure from the Materials Project or the Crystallography Open Database and relaxing it with the learned potential PET-OMat"}, "values": {"refractive_index_at_long_wavelengths": 3.02, "electronic_permittivity": 9.12, "refractive_index_at_589_nm": 3.43, "refractive_index_at_589_nm_by_polarisation": {"along a": 4.52, "along b": 2.8, "along c": 2.98}, "birefringence_at_long_wavelengths": 0.261, "birefringence_at_589_nm": 1.716, "abbe_number": null, "onset_of_direct_absorption_at_1_per_μm_eV": 0.92, "onset_above_band_gap_eV": 0.0, "onset_of_direct_absorption_at_10_per_μm_eV": 1.44, "direct_absorption_at_589_nm_per_μm": 25, "efficiency_of_an_ideal_solar_cell_0.5_μm_thick_by_direct_absorption_percent": 29.7}, "ground_state": {"method": "r²SCAN", "program": "dft", "energy_above_hull_meV_per_atom": 33, "magnetic_order": "none"}, "notes_on_the_results": {"notes": ["Every transition is moved up by 0.59 eV, which makes the least direct gap 0.92 eV, as in HSE06. That is also its band gap.", "The transition across r²SCAN's least direct gap, at the zone-boundary point k = (0, 0, 1), is weak: its Kane energy 2|p|²/m is 0.14 eV, as a mean over polarisations (0.43 along a, 0.00 along b and 0.00 along c). No transition at that point up to 3.0 eV higher has a mean Kane energy of 1 eV.", "Some polarisation reaches 1 per μm at 0.92 eV, and at 1.25 eV all of them do, a spread of 0.33 eV. By axis, it is first reached at 0.92 eV along a, 1.25 eV along b and 1.12 eV along c.", "Up to 8 eV, the mean ε₂, smoothed by 0.1 eV, has 6 peaks, of which the lowest in energy and the most prominent are 3.5 at 1.5 eV, 5.2 at 2.1 eV, 9.2 at 4.4 eV and 9.5 at 5.0 eV.", "Light of 589 nm lies above the direct gap, so the index there is the real part of a complex one, which we haven't tested and which can change fast with the wavelength. The mean index doesn't rise from 656 nm to 486, where it is 3.14 and 3.08, so it has no Abbe number.", "The mean indices, the absorption, its onsets and the efficiency are from n and k averaged over the three principal polarisations, whose permittivities are the eigenvalues of the complex tensor. The electronic permittivity is the mean of those eigenvalues in the static limit, and so needn't be the mean index squared. At 589 nm the three polarisations have indices of 2.80, 2.98 and 4.52, and coefficients 4πk/λ of 9.9, 5.8 and 60 per μm. Where the polarisations differ much, a real film or powder can be far from their mean, depending on its grains' size and orientation.", "Sunlight (AM1.5G) offers 51.9 mA/cm² above the band gap of 0.92 eV, of which a film 500 nm thick on a mirror, with no reflection at its front, absorbs 50.6. With only the radiative loss of a perfect absorber with that gap, a film's efficiency would be 29.7%. That is as uncertain as the absorption near the edge.", "The shift exceeds the gap that it corrects, so the strength of the absorption near the edge is uncertain. If p, d or f levels of I form a band edge, spin–orbit coupling mixes them, which can brighten a weak or forbidden transition, though not one that parity forbids, and can shrink the spread between polarisations.", "The remaining notes are on the crystal's structure and ground state.", "In r²SCAN, a gap as narrow as this crystal's is often half the real one, or less."]}, "run_times": {"this_property": ["HSE06 single point with band energies (12 atoms, 4×4×4 k-mesh, bands at 2 k-points): 41 s on 16 vCPUs (Intel Xeon).", "HSE06 single point (12 atoms, 4×4×4 k-mesh): 57 s on 16 vCPUs (Intel Xeon).", "r²SCAN single point with independent-particle optics (12 atoms, 5×5×5 k-mesh, 135 bands, k·p interpolation between the k-points): 2.6 min on 4 vCPUs (Intel Xeon).", "r²SCAN single point with independent-particle optics (12 atoms, 5×5×5 k-mesh, 1 k-point for the optics, 36 empty bands): 70 s on 4 vCPUs (Intel Xeon).", "Together these used 41 vCPU-minutes."]}}